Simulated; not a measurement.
{"formula": "ScIrGaAl4", "space_group": "P4/mmm", "property": "orbital make-up of the electronic states", "method": {"name": "r²SCAN, with Löwdin's projections of the states", "program": "our DFT code", "known_error": "In our tests on 61 crystals, our DFT code and VASP agreed within 0.05 eV on a centre and 1 point on a share nine times in ten, but another choice of orbitals often changes a share by 10 to 60% of itself, and typically moves a centre by 0.1 eV, or by 0.3 for an early metal's d and 0.7 for a metal's p."}, "notes": ["Our DFT code projects the states on free atoms' orbitals, made orthogonal by Löwdin's method, and our own script averages over energy, so counts and shares are approximate.", "A shell's centre is the mean energy of the middle 80% of its filled states, over all its element's atoms, and its marks are the means around their 10% and 90% points. Its count includes its share of the bonds, so a formally empty shell has one too.", "Energies are from the Fermi level, and states are counted down to −12 eV, or −17 for Sc 3d, Ga 4s, Ga 4p and Al 3p. A shell may have gaps between its marks, so its centre is a mean and needn't be a level. Weight in a distant band can pull a mark far out, and the centre too.", "Densities of states are of both spins, and are converged to about 5%, except beside narrow peaks and in dips. Those at the Fermi level are averaged over about 0.1 eV, so beside a steep edge they take in its tail.", "The rest of the states lies in shells that aren't named, such as most elements' outer s, or in no orbital, as between the atoms. Most metals' empty p shells aren't projected on, so their neighbours' counts and shares take in part of that weight.", "The d shell of Sc is wide enough to take in part of the neighbours' states, so its weight in the filled states and at the Fermi level can be too high.", "These states are calculated without spin–orbit coupling, which would split Ir 5d."], "structure": {"cell": {"a": 4.207, "c": 6.68}, "sites": [["Sc", "1a", 0, 0, 0], ["Ir", "1b", 0, 0, 0.5], ["Ga", "1c", 0.5, 0.5, 0], ["Al", "4i", 0, 0.5, 0.2976]], "relaxed_in": "r²SCAN", "starting_structure": "a calculated one from the Open Quantum Materials Database"}, "values": {"filled_shells": {"Sc 3d": {"electrons_per_atom": 2.1, "centre_eV": -2.3, "lower_mark_eV": -6.0, "upper_mark_eV": -0.4}, "Ir 5d": {"electrons_per_atom": 8.2, "centre_eV": -4.01, "lower_mark_eV": -5.8, "upper_mark_eV": -1.9}, "Ga 4s": {"electrons_per_atom": 1.1, "centre_eV": -6.91, "lower_mark_eV": -9.6, "upper_mark_eV": -3.6}, "Ga 4p": {"electrons_per_atom": 2.4, "centre_eV": -3.47, "lower_mark_eV": -7.3, "upper_mark_eV": -1.2}, "Al 3p": {"electrons_per_atom": 2.1, "centre_eV": -4.12, "lower_mark_eV": -8.3, "upper_mark_eV": -1.0}}, "states_at_the_fermi_level_per_eV_per_atom": 0.25, "mean_states_per_eV_per_atom_in_ranges_from_the_fermi_level": {"−1.5 to 0 eV": 0.3, "−0.3 to 0 eV": 0.27, "0 to 0.3 eV": 0.24, "0 to 1.5 eV": 0.36}, "shares_at_the_fermi_level_percent": {"Al 3p": 34, "Sc 3d": 31, "Ir 5d": 14, "Ga 4p": 10, "Ga 4s": 1, "the rest": 11}, "states_at_the_fermi_level_per_eV_per_atom_of_its_element": {"Sc 3d": 0.55, "Ir 5d": 0.24, "Ga 4s": 0.01, "Ga 4p": 0.17, "Al 3p": 0.15}}, "ground_state": {"method": "r²SCAN", "program": "our DFT code", "energy_above_hull_meV_per_atom": 2, "magnetic_order": "none"}, "notes_on_the_results": {"notes": ["Within 1.5 eV of the Fermi level the density of states, per eV and atom and averaged over about 0.1 eV, is highest (0.62) at the upper end of that range. Within 1.5 eV of the Fermi level it is lowest (0.24) at +0.15 eV."]}, "run_times": {"this_property": ["Our DFT code, r²SCAN single point with density of states (7 atoms, 486 k-points, 2,560-point k-mesh for the density of states): 25 s on 4 vCPUs (AMD EPYC)."]}}